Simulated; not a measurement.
{"material": "amorphous Si₀.₇Sc₀.₃O₁.₈₅ on 4H-SiC", "family": "amorphous insulators on GaN and silicon carbide", "design": {"channel": "4H-SiC", "host": "Si", "guest": "Sc", "share": 0.3, "nitrogen": 0}, "what": "one periodic stack of amorphous Si₀.₇Sc₀.₃O₁.₈₅ and 4H-SiC(0001), with two interfaces", "formula": "Sc12C120H24O86Si148", "method": "Quenched from the melt with the learned potential PET-MAD, and partly relaxed in r²SCAN with the channel's inner planes held. The barriers use this stack's line-up, HSE06 edges for the channel, and dielectric-dependent PBE0 edges for the vibrating glass. The channel is two mirrored halves, whose backs are capped with hydrogen and face each other across a gap.", "check_against_measurements": {"summary": "Barriers for holes were compared with 18 photoemission values from three groups, mostly of simple oxides on GaN. A change of insulator within one group's values was 0.63 eV off, against 1.03 eV for predicting no change, but among the metal oxides alone it was hardly better than predicting no change. Barriers for electrons failed the same check (1.6 eV off, no better than no change), and oxynitrides, the interface's own dipole and the other properties are unchecked.", "properties": {"barrier for holes": {"bar": "missed, with an error in a change of 0.63 eV, where 0.5 was allowed and predicting no change gives 1.03", "least_change_taken_as_resolved": "0.65 eV"}}, "failed": {"barrier for electrons": "an error in a change of 1.63 eV, against a bar of 0.50 and 1.60 for predicting no change"}}, "known_limit": "Against 12 measured cases on GaN and SiC, ten of this method's conduction edges were within about 0.8 eV, as often high as low. MgO's was about 3 eV too low, and that of an oxide of Al and Ti 1.5 eV too high. So a change in the barrier for electrons between insulators was no better than predicting none.", "caveats": ["By our own rule, a cell is partly crystallised if its cations' strongest Bragg peak is over half a perfect crystal's. Glassy ones have 0.15 to 0.4 of it, and some lie between.", "The hybrid's gaps of these glasses can miss those of real films by about 2 eV either way. Silica's is 9.9 eV against a measured 8.9 (Afanas'ev and Stesmans, 2000), and MgO's barriers on GaN are 2.3 eV for holes and 0.1 for electrons, against a measured 1.2 and 2.8 (Supardan and colleagues, 2019)."], "against_photoemission": "This very pair wasn't compared. In the check's SiO₂ on 4H-SiC, the insulator's conduction edge over the channel's valence edge is 0.13 eV above one group's measured value, and the barrier for holes is 0.88 eV above one group's measured value. This design may miss by another amount.", "quench_ps": 13.8, "partly_crystallised": false, "strongest_bragg_peak_of_the_cations": 0.197, "barriers_ev": {"electrons": 2.47, "holes": 2.648}, "r2scan_gap_at_one_k_point_ev": 2.465, "largest_force_left_ev_angstrom": 0.109, "structure_from_learned_potential": {"lattice_angstrom": [[9.228, 5.328, 0.0], [-9.228, 5.328, 0.0], [0.0, 0.0, 47.941]], "sites_fractional": [["Si", 0.9976, 0.4986, 0.5724], ["Si", 0.1624, 0.8343, 0.5717], ["Si", 0.0013, 0.0024, 0.5713], ["Si", 0.1646, 0.3334, 0.5711], ["Si", 0.3372, 0.6753, 0.5725], ["Si", 0.3311, 0.1686, 0.5705], ["Si", 0.5009, 0.4992, 0.5728], ["Si", 0.6641, 0.8262, 0.5704], ["Si", 0.4975, 0.007, 0.5699], ["Si", 0.6657, 0.3366, 0.5708], ["Si", 0.831, 0.6662, 0.5705], ["Si", 0.8246, 0.1634, 0.572], ["C", 0.1667, 0.6675, 0.5597], ["C", 0.3292, 0.0003, 0.5582], ["C", 0.1652, 0.1682, 0.5573], ["C", 0.3334, 0.504, 0.5603], ["C", 0.5016, 0.8386, 0.5585], ["C", 0.4975, 0.3333, 0.5581], ["C", 0.6643, 0.663, 0.5572], ["C", 0.8315, 0.9986, 0.5597], ["C", 0.6651, 0.1694, 0.5575], ["C", 0.8344, 0.5013, 0.558], ["C", 0.9977, 0.8348, 0.5583], ["C", 0.9957, 0.3304, 0.5594], ["Si", 0.1667, 0.6666, 0.5196], ["Si", 0.3325, 0.0001, 0.5188], ["Si", 0.1664, 0.1668, 0.5186], ["Si", 0.3336, 0.501, 0.5198], ["Si", 0.5001, 0.8341, 0.519], ["Si", 0.4995, 0.3336, 0.519], ["Si", 0.666, 0.6654, 0.5186], ["Si", 0.8332, 0.9998, 0.5194], ["Si", 0.6666, 0.1673, 0.5186], ["Si", 0.8337, 0.5002, 0.519], ["Si", 0.9996, 0.8337, 0.519], ["Si", 0.9988, 0.3326, 0.5194], ["C", 0.1667, 0.5, 0.5061], ["C", 0.3333, 0.8333, 0.5061], ["C", 0.1667, 1.0, 0.5061], ["C", 0.3333, 0.3333, 0.5061], ["C", 0.5, 0.6667, 0.5061], ["C", 0.5, 0.1667, 0.5061], ["C", 0.6667, 0.5, 0.5061], ["C", 0.8333, 0.8333, 0.5061], ["C", 0.6667, 1.0, 0.5061], ["C", 0.8333, 0.3333, 0.5061], ["C", 0.0, 0.6667, 0.5061], ["C", 0.0, 0.1667, 0.5061], ["Si", 0.1667, 0.5, 0.4666], ["Si", 0.3333, 0.8333, 0.4666], ["Si", 0.1667, 1.0, 0.4666], ["Si", 0.3333, 0.3333, 0.4666], ["Si", 0.5, 0.6667, 0.4666], ["Si", 0.5, 0.1667, 0.4666], ["Si", 0.6667, 0.5, 0.4666], ["Si", 0.8333, 0.8333, 0.4666], ["Si", 0.6667, 1.0, 0.4666], ["Si", 0.8333, 0.3333, 0.4666], ["Si", 0.0, 0.6667, 0.4666], ["Si", 0.0, 0.1667, 0.4666], ["C", 0.1667, 0.6667, 0.4534], ["C", 0.3333, 0.0, 0.4534], ["C", 0.1667, 0.1667, 0.4534], ["C", 0.3333, 0.5, 0.4534], ["C", 0.5, 0.8333, 0.4534], ["C", 0.5, 0.3333, 0.4534], ["C", 0.6667, 0.6667, 0.4534], ["C", 0.8333, 0.0, 0.4534], ["C", 0.6667, 0.1667, 0.4534], ["C", 0.8333, 0.5, 0.4534], ["C", 0.0, 0.8333, 0.4534], ["C", 0.0, 0.3333, 0.4534], ["Si", 0.1667, 0.6667, 0.414], ["Si", 0.3333, 0.0, 0.414], ["Si", 0.1667, 0.1667, 0.414], ["Si", 0.3333, 0.5, 0.414], ["Si", 0.5, 0.8333, 0.414], ["Si", 0.5, 0.3333, 0.414], ["Si", 0.6667, 0.6667, 0.414], ["Si", 0.8333, 0.0, 0.414], ["Si", 0.6667, 0.1667, 0.414], ["Si", 0.8333, 0.5, 0.414], ["Si", 0.0, 0.8333, 0.414], ["Si", 0.0, 0.3333, 0.414], ["C", 1.0, 0.5, 0.401], ["C", 0.1667, 0.8333, 0.401], ["C", 0.0, 0.0, 0.401], ["C", 0.1667, 0.3333, 0.401], ["C", 0.3333, 0.6667, 0.401], ["C", 0.3333, 0.1667, 0.401], ["C", 0.5, 0.5, 0.401], ["C", 0.6667, 0.8333, 0.401], ["C", 0.5, 1.0, 0.401], ["C", 0.6667, 0.3333, 0.401], ["C", 0.8333, 0.6667, 0.401], ["C", 0.8333, 0.1667, 0.401], ["Si", 1.0, 0.5, 0.3615], ["Si", 0.1667, 0.8333, 0.3615], ["Si", 0.0, 0.0, 0.3615], ["Si", 0.1667, 0.3333, 0.3615], ["Si", 0.3333, 0.6667, 0.3615], ["Si", 0.3333, 0.1667, 0.3615], ["Si", 0.5, 0.5, 0.3615], ["Si", 0.6667, 0.8333, 0.3615], ["Si", 0.5, 1.0, 0.3615], ["Si", 0.6667, 0.3333, 0.3615], ["Si", 0.8333, 0.6667, 0.3615], ["Si", 0.8333, 0.1667, 0.3615], ["C", 0.1667, 0.6667, 0.3484], ["C", 0.3333, 0.0, 0.3484], ["C", 0.1667, 0.1667, 0.3484], ["C", 0.3333, 0.5, 0.3484], ["C", 0.5, 0.8333, 0.3484], ["C", 0.5, 0.3333, 0.3484], ["C", 0.6667, 0.6667, 0.3484], ["C", 0.8333, 0.0, 0.3484], ["C", 0.6667, 0.1667, 0.3484], ["C", 0.8333, 0.5, 0.3484], ["C", 0.0, 0.8333, 0.3484], ["C", 0.0, 0.3333, 0.3484], ["H", 0.1667, 0.6667, 0.3261], ["H", 0.3333, 0.0, 0.3261], ["H", 0.1667, 0.1667, 0.3261], ["H", 0.3333, 0.5, 0.3261], ["H", 0.5, 0.8333, 0.3261], ["H", 0.5, 0.3333, 0.3261], ["H", 0.6667, 0.6667, 0.3261], ["H", 0.8333, 0.0, 0.3261], ["H", 0.6667, 0.1667, 0.3261], ["H", 0.8333, 0.5, 0.3261], ["H", 0.0, 0.8333, 0.3261], ["H", 0.0, 0.3333, 0.3261], ["Si", 0.0047, 0.5053, 0.9996], ["Si", 0.1681, 0.8334, 0.0028], ["Si", 0.0057, 0.0007, 0.9975], ["Si", 0.1691, 0.3313, 0.9974], ["Si", 0.3356, 0.6662, 0.9998], ["Si", 0.3334, 0.1679, 0.0019], ["Si", 0.5069, 0.5048, 0.9999], ["Si", 0.6684, 0.8357, 0.0012], ["Si", 0.4962, 0.0019, 0.001], ["Si", 0.6709, 0.3323, 0.9981], ["Si", 0.8361, 0.6711, 0.0014], ["Si", 0.8331, 0.1686, 0.9981], ["C", 0.1703, 0.6675, 0.0138], ["C", 0.3329, 0.0017, 0.0152], ["C", 0.1665, 0.1667, 0.0131], ["C", 0.3359, 0.499, 0.012], ["C", 0.5008, 0.8358, 0.0128], ["C", 0.5044, 0.3354, 0.0118], ["C", 0.6692, 0.6695, 0.0146], ["C", 0.8382, 0.0037, 0.0113], ["C", 0.6671, 0.1667, 0.0127], ["C", 0.8343, 0.5012, 0.0122], ["C", 0.0017, 0.8352, 0.0135], ["C", 0.002, 0.3348, 0.0113], ["Si", 0.1672, 0.6663, 0.0529], ["Si", 0.3333, 0.0004, 0.0536], ["Si", 0.1659, 0.1665, 0.0523], ["Si", 0.3335, 0.4994, 0.0519], ["Si", 0.5, 0.8337, 0.0525], ["Si", 0.5012, 0.334, 0.0521], ["Si", 0.6669, 0.667, 0.0532], ["Si", 0.8349, 0.0013, 0.0517], ["Si", 0.667, 0.1669, 0.0523], ["Si", 0.8331, 0.4997, 0.0522], ["Si", 0.0, 0.8342, 0.0528], ["Si", 0.0004, 0.3334, 0.0516], ["C", 0.1667, 0.5, 0.0655], ["C", 0.3333, 0.8333, 0.0655], ["C", 0.1667, 1.0, 0.0655], ["C", 0.3333, 0.3333, 0.0655], ["C", 0.5, 0.6667, 0.0655], ["C", 0.5, 0.1667, 0.0655], ["C", 0.6667, 0.5, 0.0655], ["C", 0.8333, 0.8333, 0.0655], ["C", 0.6667, 1.0, 0.0655], ["C", 0.8333, 0.3333, 0.0655], ["C", 0.0, 0.6667, 0.0655], ["C", 0.0, 0.1667, 0.0655], ["Si", 0.1667, 0.5, 0.105], ["Si", 0.3333, 0.8333, 0.105], ["Si", 0.1667, 1.0, 0.105], ["Si", 0.3333, 0.3333, 0.105], ["Si", 0.5, 0.6667, 0.105], ["Si", 0.5, 0.1667, 0.105], ["Si", 0.6667, 0.5, 0.105], ["Si", 0.8333, 0.8333, 0.105], ["Si", 0.6667, 1.0, 0.105], ["Si", 0.8333, 0.3333, 0.105], ["Si", 0.0, 0.6667, 0.105], ["Si", 0.0, 0.1667, 0.105], ["C", 0.1667, 0.6667, 0.1182], ["C", 0.3333, 0.0, 0.1182], ["C", 0.1667, 0.1667, 0.1182], ["C", 0.3333, 0.5, 0.1182], ["C", 0.5, 0.8333, 0.1182], ["C", 0.5, 0.3333, 0.1182], ["C", 0.6667, 0.6667, 0.1182], ["C", 0.8333, 0.0, 0.1182], ["C", 0.6667, 0.1667, 0.1182], ["C", 0.8333, 0.5, 0.1182], ["C", 0.0, 0.8333, 0.1182], ["C", 0.0, 0.3333, 0.1182], ["Si", 0.1667, 0.6667, 0.1576], ["Si", 0.3333, 0.0, 0.1576], ["Si", 0.1667, 0.1667, 0.1576], ["Si", 0.3333, 0.5, 0.1576], ["Si", 0.5, 0.8333, 0.1576], ["Si", 0.5, 0.3333, 0.1576], ["Si", 0.6667, 0.6667, 0.1576], ["Si", 0.8333, 0.0, 0.1576], ["Si", 0.6667, 0.1667, 0.1576], ["Si", 0.8333, 0.5, 0.1576], ["Si", 0.0, 0.8333, 0.1576], ["Si", 0.0, 0.3333, 0.1576], ["C", 1.0, 0.5, 0.1706], ["C", 0.1667, 0.8333, 0.1706], ["C", 0.0, 0.0, 0.1706], ["C", 0.1667, 0.3333, 0.1706], ["C", 0.3333, 0.6667, 0.1706], ["C", 0.3333, 0.1667, 0.1706], ["C", 0.5, 0.5, 0.1706], ["C", 0.6667, 0.8333, 0.1706], ["C", 0.5, 1.0, 0.1706], ["C", 0.6667, 0.3333, 0.1706], ["C", 0.8333, 0.6667, 0.1706], ["C", 0.8333, 0.1667, 0.1706], ["Si", 1.0, 0.5, 0.2101], ["Si", 0.1667, 0.8333, 0.2101], ["Si", 0.0, 0.0, 0.2101], ["Si", 0.1667, 0.3333, 0.2101], ["Si", 0.3333, 0.6667, 0.2101], ["Si", 0.3333, 0.1667, 0.2101], ["Si", 0.5, 0.5, 0.2101], ["Si", 0.6667, 0.8333, 0.2101], ["Si", 0.5, 1.0, 0.2101], ["Si", 0.6667, 0.3333, 0.2101], ["Si", 0.8333, 0.6667, 0.2101], ["Si", 0.8333, 0.1667, 0.2101], ["C", 0.1667, 0.6667, 0.2232], ["C", 0.3333, 0.0, 0.2232], ["C", 0.1667, 0.1667, 0.2232], ["C", 0.3333, 0.5, 0.2232], ["C", 0.5, 0.8333, 0.2232], ["C", 0.5, 0.3333, 0.2232], ["C", 0.6667, 0.6667, 0.2232], ["C", 0.8333, 0.0, 0.2232], ["C", 0.6667, 0.1667, 0.2232], ["C", 0.8333, 0.5, 0.2232], ["C", 0.0, 0.8333, 0.2232], ["C", 0.0, 0.3333, 0.2232], ["H", 0.1667, 0.6667, 0.2456], ["H", 0.3333, 0.0, 0.2456], ["H", 0.1667, 0.1667, 0.2456], ["H", 0.3333, 0.5, 0.2456], ["H", 0.5, 0.8333, 0.2456], ["H", 0.5, 0.3333, 0.2456], ["H", 0.6667, 0.6667, 0.2456], ["H", 0.8333, 0.0, 0.2456], ["H", 0.6667, 0.1667, 0.2456], ["H", 0.8333, 0.5, 0.2456], ["H", 0.0, 0.8333, 0.2456], ["H", 0.0, 0.3333, 0.2456], ["Si", 0.999, 0.5054, 0.6401], ["O", 0.9824, 0.6617, 0.9212], ["Si", 0.5724, 0.6321, 0.9008], ["O", 0.3674, 0.4164, 0.8593], ["Sc", 0.9738, 0.7549, 0.6359], ["O", 0.5758, 0.8671, 0.832], ["O", 0.1832, 0.1882, 0.6516], ["Sc", 0.3241, 0.7646, 0.7461], ["O", 0.4657, 0.0063, 0.9673], ["O", 0.4032, 0.6787, 0.7122], ["O", 0.8985, 0.0317, 0.6704], ["O", 0.3284, 0.2403, 0.7404], ["Si", 0.3459, 0.6726, 0.9327], ["Si", 0.561, 0.9767, 0.9061], ["Si", 0.4597, 0.7582, 0.6821], ["Si", 0.3595, 0.1253, 0.8438], ["Si", 0.8036, 0.0106, 0.7805], ["O", 0.5642, 0.2079, 0.7531], ["Sc", 0.6214, 0.7596, 0.7294], ["O", 0.3188, 0.2794, 0.9073], ["O", 0.867, 0.538, 0.648], ["O", 0.1055, 0.1971, 0.8556], ["O", 0.0145, 0.5284, 0.9664], ["O", 0.1446, 0.9234, 0.6561], ["O", 0.6651, 0.8171, 0.9672], ["O", 0.5967, 0.1645, 0.7018], ["O", 0.1279, 0.6702, 0.6461], ["O", 0.4488, 0.8455, 0.9266], ["O", 0.9138, 0.1381, 0.7591], ["O", 0.0246, 0.0228, 0.6061], ["O", 0.83, 0.6911, 0.9668], ["O", 0.0409, 0.0223, 0.9038], ["Si", 0.7991, 0.8696, 0.6803], ["O", 0.232, 0.4137, 0.8134], ["Si", 0.5162, 0.081, 0.731], ["O", 0.7961, 0.7433, 0.6596], ["O", 0.1799, 0.5875, 0.9216], ["O", 0.7546, 0.5209, 0.7698], ["Si", 0.5185, 0.7612, 0.6254], ["O", 0.684, 0.3228, 0.9638], ["Sc", 0.6651, 0.4851, 0.6295], ["O", 0.9965, 0.4876, 0.606], ["O", 0.5138, 0.4992, 0.6064], ["Sc", 0.0217, 0.8529, 0.931], ["O", 0.0041, 0.3756, 0.6552], ["O", 0.8179, 0.8066, 0.7101], ["O", 0.4297, 0.0533, 0.8259], ["O", 0.3382, 0.0026, 0.724], ["O", 0.1613, 0.3105, 0.6053], ["O", 0.9451, 0.9135, 0.8535], ["Si", 0.0785, 0.0446, 0.8705], ["Si", 0.2241, 0.0802, 0.6703], ["O", 0.5442, 0.5302, 0.9659], ["Si", 0.9226, 0.8744, 0.8209], ["O", 0.2474, 0.9892, 0.9254], ["O", 0.6515, 0.1897, 0.6491], ["O", 0.6646, 0.3424, 0.6043], ["Sc", 0.4905, 0.943, 0.805], ["Si", 0.5813, 0.8669, 0.8649], ["O", 0.8161, 0.1713, 0.9639], ["O", 0.1203, 0.9639, 0.7539], ["O", 0.5893, 0.9263, 0.6378], ["O", 0.6813, 0.047, 0.7885], ["Si", 0.0158, 0.5399, 0.9323], ["Sc", 0.6743, 0.6444, 0.7861], ["O", 0.9038, 0.9976, 0.8045], ["O", 0.465, 0.666, 0.6539], ["O", 0.3931, 0.1302, 0.6652], ["Si", 0.247, 0.3113, 0.837], ["O", 0.6299, 0.1327, 0.9217], ["Si", 0.8963, 0.5341, 0.7531], ["O", 0.9353, 0.4059, 0.7581], ["Sc", 0.7482, 0.5853, 0.698], ["Sc", 0.0255, 0.2391, 0.6788], ["O", 0.0211, 0.9959, 0.9633], ["Si", 0.4327, 0.3504, 0.8824], ["Si", 0.2372, 0.0755, 0.7317], ["O", 0.3103, 0.169, 0.6049], ["O", 0.1736, 0.3149, 0.964], ["Si", 0.6809, 0.6833, 0.9549], ["O", 0.6962, 0.9687, 0.8905], ["O", 0.1658, 0.0823, 0.701], ["O", 0.8282, 0.6642, 0.6044], ["O", 0.4653, 0.9188, 0.8769], ["O", 0.0174, 0.2984, 0.7154], ["O", 0.7806, 0.717, 0.8185], ["O", 0.3361, 0.6615, 0.9663], ["Si", 0.3021, 0.4815, 0.7829], ["O", 0.5684, 0.7122, 0.873], ["O", 0.3675, 0.7115, 0.6072], ["Si", 0.1283, 0.852, 0.7766], ["O", 0.5994, 0.5583, 0.7268], ["O", 0.6107, 0.3945, 0.6717], ["O", 0.8866, 0.3746, 0.9243], ["O", 0.3276, 0.1485, 0.9673], ["O", 0.7213, 0.8387, 0.7664], ["O", 0.1552, 0.8379, 0.6053], ["Si", 0.1693, 0.1725, 0.6173], ["Si", 0.5666, 0.2247, 0.6735], ["O", 0.3544, 0.6518, 0.7751], ["O", 0.1798, 0.8481, 0.9685], ["O", 0.2157, 0.0231, 0.8624], ["O", 0.6373, 0.8509, 0.6887], ["O", 0.382, 0.8473, 0.6742], ["O", 0.308, 0.2138, 0.8222], ["O", 0.7893, 0.1449, 0.606], ["O", 0.8692, 0.542, 0.7201], ["O", 0.4743, 0.243, 0.8661], ["O", 0.5245, 0.9349, 0.7382], ["Sc", 0.1849, 0.1783, 0.9361], ["O", 0.1731, 0.386, 0.7609], ["Si", 0.3182, 0.9966, 0.9549], ["Si", 0.7541, 0.2503, 0.9427], ["Si", 0.6428, 0.0851, 0.6245], ["O", 0.2919, 0.8763, 0.7782], ["O", 0.0451, 0.6887, 0.7617], ["O", 0.4305, 0.5962, 0.9195], ["Si", 0.007, 0.3061, 0.7489], ["Sc", 0.2924, 0.8632, 0.6398], ["O", 0.7123, 0.7164, 0.922], ["Sc", 0.524, 0.371, 0.7529], ["O", 0.6479, 0.7917, 0.604], ["O", 0.4964, 0.0304, 0.6044], ["O", 0.0555, 0.8628, 0.8052], ["O", 0.5794, 0.4889, 0.8935], ["O", 0.4587, 0.4811, 0.7805]]}, "structure_after_r2scan": {"lattice_angstrom": [[9.228, 5.328, 0.0], [-9.228, 5.328, 0.0], [0.0, 0.0, 47.941]], "sites_fractional": [["Si", 0.9963, 0.495, 0.5724], ["Si", 0.1618, 0.8307, 0.5722], ["Si", 0.0001, 0.9996, 0.5714], ["Si", 0.1637, 0.3303, 0.5717], ["Si", 0.3355, 0.6715, 0.5724], ["Si", 0.3306, 0.1658, 0.5708], ["Si", 0.5001, 0.4972, 0.573], ["Si", 0.6635, 0.8243, 0.5705], ["Si", 0.4964, 0.0038, 0.5701], ["Si", 0.6644, 0.3339, 0.5714], ["Si", 0.8301, 0.6633, 0.5708], ["Si", 0.8229, 0.1598, 0.5723], ["C", 0.1653, 0.6643, 0.5598], ["C", 0.3282, 0.9976, 0.5585], ["C", 0.1647, 0.1659, 0.5575], ["C", 0.332, 0.5009, 0.5604], ["C", 0.5005, 0.8358, 0.5585], ["C", 0.4967, 0.3311, 0.5584], ["C", 0.664, 0.6614, 0.5574], ["C", 0.8307, 0.9965, 0.5598], ["C", 0.6642, 0.1671, 0.5578], ["C", 0.8334, 0.4986, 0.5582], ["C", 0.9972, 0.8323, 0.5587], ["C", 0.9948, 0.3273, 0.5598], ["Si", 0.1664, 0.6661, 0.5197], ["Si", 0.3322, 0.9996, 0.519], ["Si", 0.1664, 0.1665, 0.5187], ["Si", 0.3333, 0.5002, 0.5198], ["Si", 0.5, 0.8338, 0.519], ["Si", 0.4995, 0.3332, 0.5192], ["Si", 0.6661, 0.6651, 0.5188], ["Si", 0.833, 0.9994, 0.5194], ["Si", 0.6665, 0.1672, 0.5188], ["Si", 0.8334, 0.4997, 0.5192], ["Si", 0.9995, 0.8332, 0.5192], ["Si", 0.9986, 0.3318, 0.5196], ["C", 0.1667, 0.5, 0.5061], ["C", 0.3333, 0.8333, 0.5061], ["C", 0.1667, 1.0, 0.5061], ["C", 0.3333, 0.3333, 0.5061], ["C", 0.5, 0.6667, 0.5061], ["C", 0.5, 0.1667, 0.5061], ["C", 0.6667, 0.5, 0.5061], ["C", 0.8333, 0.8333, 0.5061], ["C", 0.6667, 1.0, 0.5061], ["C", 0.8333, 0.3333, 0.5061], ["C", 0.0, 0.6667, 0.5061], ["C", 0.0, 0.1667, 0.5061], ["Si", 0.1667, 0.5, 0.4666], ["Si", 0.3333, 0.8333, 0.4666], ["Si", 0.1667, 1.0, 0.4666], ["Si", 0.3333, 0.3333, 0.4666], ["Si", 0.5, 0.6667, 0.4666], ["Si", 0.5, 0.1667, 0.4666], ["Si", 0.6667, 0.5, 0.4666], ["Si", 0.8333, 0.8333, 0.4666], ["Si", 0.6667, 1.0, 0.4666], ["Si", 0.8333, 0.3333, 0.4666], ["Si", 0.0, 0.6667, 0.4666], ["Si", 0.0, 0.1667, 0.4666], ["C", 0.1667, 0.6667, 0.4534], ["C", 0.3333, 0.0, 0.4534], ["C", 0.1667, 0.1667, 0.4534], ["C", 0.3333, 0.5, 0.4534], ["C", 0.5, 0.8333, 0.4534], ["C", 0.5, 0.3333, 0.4534], ["C", 0.6667, 0.6667, 0.4534], ["C", 0.8333, 0.0, 0.4534], ["C", 0.6667, 0.1667, 0.4534], ["C", 0.8333, 0.5, 0.4534], ["C", 0.0, 0.8333, 0.4534], ["C", 0.0, 0.3333, 0.4534], ["Si", 0.1667, 0.6667, 0.414], ["Si", 0.3333, 0.0, 0.414], ["Si", 0.1667, 0.1667, 0.414], ["Si", 0.3333, 0.5, 0.414], ["Si", 0.5, 0.8333, 0.414], ["Si", 0.5, 0.3333, 0.414], ["Si", 0.6667, 0.6667, 0.414], ["Si", 0.8333, 0.0, 0.414], ["Si", 0.6667, 0.1667, 0.414], ["Si", 0.8333, 0.5, 0.414], ["Si", 0.0, 0.8333, 0.414], ["Si", 0.0, 0.3333, 0.414], ["C", 1.0, 0.5, 0.401], ["C", 0.1667, 0.8333, 0.401], ["C", 0.0, 0.0, 0.401], ["C", 0.1667, 0.3333, 0.401], ["C", 0.3333, 0.6667, 0.401], ["C", 0.3333, 0.1667, 0.401], ["C", 0.5, 0.5, 0.401], ["C", 0.6667, 0.8333, 0.401], ["C", 0.5, 1.0, 0.401], ["C", 0.6667, 0.3333, 0.401], ["C", 0.8333, 0.6667, 0.401], ["C", 0.8333, 0.1667, 0.401], ["Si", 1.0, 0.5, 0.3615], ["Si", 0.1667, 0.8333, 0.3615], ["Si", 0.0, 0.0, 0.3615], ["Si", 0.1667, 0.3333, 0.3615], ["Si", 0.3333, 0.6667, 0.3615], ["Si", 0.3333, 0.1667, 0.3615], ["Si", 0.5, 0.5, 0.3615], ["Si", 0.6667, 0.8333, 0.3615], ["Si", 0.5, 1.0, 0.3615], ["Si", 0.6667, 0.3333, 0.3615], ["Si", 0.8333, 0.6667, 0.3615], ["Si", 0.8333, 0.1667, 0.3615], ["C", 0.1667, 0.6667, 0.3484], ["C", 0.3333, 0.0, 0.3484], ["C", 0.1667, 0.1667, 0.3484], ["C", 0.3333, 0.5, 0.3484], ["C", 0.5, 0.8333, 0.3484], ["C", 0.5, 0.3333, 0.3484], ["C", 0.6667, 0.6667, 0.3484], ["C", 0.8333, 0.0, 0.3484], ["C", 0.6667, 0.1667, 0.3484], ["C", 0.8333, 0.5, 0.3484], ["C", 0.0, 0.8333, 0.3484], ["C", 0.0, 0.3333, 0.3484], ["H", 0.1667, 0.6667, 0.3261], ["H", 0.3333, 0.0, 0.3261], ["H", 0.1667, 0.1667, 0.3261], ["H", 0.3333, 0.5, 0.3261], ["H", 0.5, 0.8333, 0.3261], ["H", 0.5, 0.3333, 0.3261], ["H", 0.6667, 0.6667, 0.3261], ["H", 0.8333, 0.0, 0.3261], ["H", 0.6667, 0.1667, 0.3261], ["H", 0.8333, 0.5, 0.3261], ["H", 0.0, 0.8333, 0.3261], ["H", 0.0, 0.3333, 0.3261], ["Si", 0.0042, 0.5056, 0.9997], ["Si", 0.1679, 0.8334, 0.0029], ["Si", 0.0055, 0.001, 0.9974], ["Si", 0.1694, 0.3316, 0.9974], ["Si", 0.3354, 0.6669, 0.9999], ["Si", 0.3334, 0.168, 0.0021], ["Si", 0.5066, 0.5055, 0.9997], ["Si", 0.6677, 0.8361, 0.0013], ["Si", 0.4963, 0.002, 0.0013], ["Si", 0.6704, 0.3329, 0.9985], ["Si", 0.8353, 0.6712, 0.0012], ["Si", 0.8323, 0.1691, 0.9983], ["C", 0.17, 0.6676, 0.0138], ["C", 0.3327, 0.0018, 0.0153], ["C", 0.1667, 0.167, 0.0131], ["C", 0.3358, 0.4998, 0.0119], ["C", 0.5005, 0.836, 0.0129], ["C", 0.504, 0.336, 0.0118], ["C", 0.669, 0.6699, 0.0146], ["C", 0.8378, 0.0041, 0.0112], ["C", 0.6668, 0.1669, 0.013], ["C", 0.8342, 0.5018, 0.0122], ["C", 0.0014, 0.835, 0.0134], ["C", 0.002, 0.3352, 0.0112], ["Si", 0.1673, 0.6663, 0.0528], ["Si", 0.3331, 0.0003, 0.0536], ["Si", 0.1658, 0.1663, 0.0522], ["Si", 0.3335, 0.4994, 0.0518], ["Si", 0.4999, 0.8337, 0.0525], ["Si", 0.5011, 0.3341, 0.0521], ["Si", 0.6668, 0.6669, 0.0531], ["Si", 0.835, 0.0014, 0.0516], ["Si", 0.6669, 0.1668, 0.0523], ["Si", 0.8331, 0.4999, 0.0521], ["Si", 0.9999, 0.834, 0.0526], ["Si", 0.0005, 0.3334, 0.0514], ["C", 0.1667, 0.5, 0.0655], ["C", 0.3333, 0.8333, 0.0655], ["C", 0.1667, 1.0, 0.0655], ["C", 0.3333, 0.3333, 0.0655], ["C", 0.5, 0.6667, 0.0655], ["C", 0.5, 0.1667, 0.0655], ["C", 0.6667, 0.5, 0.0655], ["C", 0.8333, 0.8333, 0.0655], ["C", 0.6667, 1.0, 0.0655], ["C", 0.8333, 0.3333, 0.0655], ["C", 0.0, 0.6667, 0.0655], ["C", 0.0, 0.1667, 0.0655], ["Si", 0.1667, 0.5, 0.105], ["Si", 0.3333, 0.8333, 0.105], ["Si", 0.1667, 1.0, 0.105], ["Si", 0.3333, 0.3333, 0.105], ["Si", 0.5, 0.6667, 0.105], ["Si", 0.5, 0.1667, 0.105], ["Si", 0.6667, 0.5, 0.105], ["Si", 0.8333, 0.8333, 0.105], ["Si", 0.6667, 1.0, 0.105], ["Si", 0.8333, 0.3333, 0.105], ["Si", 0.0, 0.6667, 0.105], ["Si", 0.0, 0.1667, 0.105], ["C", 0.1667, 0.6667, 0.1182], ["C", 0.3333, 0.0, 0.1182], ["C", 0.1667, 0.1667, 0.1182], ["C", 0.3333, 0.5, 0.1182], ["C", 0.5, 0.8333, 0.1182], ["C", 0.5, 0.3333, 0.1182], ["C", 0.6667, 0.6667, 0.1182], ["C", 0.8333, 0.0, 0.1182], ["C", 0.6667, 0.1667, 0.1182], ["C", 0.8333, 0.5, 0.1182], ["C", 0.0, 0.8333, 0.1182], ["C", 0.0, 0.3333, 0.1182], ["Si", 0.1667, 0.6667, 0.1576], ["Si", 0.3333, 0.0, 0.1576], ["Si", 0.1667, 0.1667, 0.1576], ["Si", 0.3333, 0.5, 0.1576], ["Si", 0.5, 0.8333, 0.1576], ["Si", 0.5, 0.3333, 0.1576], ["Si", 0.6667, 0.6667, 0.1576], ["Si", 0.8333, 0.0, 0.1576], ["Si", 0.6667, 0.1667, 0.1576], ["Si", 0.8333, 0.5, 0.1576], ["Si", 0.0, 0.8333, 0.1576], ["Si", 0.0, 0.3333, 0.1576], ["C", 1.0, 0.5, 0.1706], ["C", 0.1667, 0.8333, 0.1706], ["C", 0.0, 0.0, 0.1706], ["C", 0.1667, 0.3333, 0.1706], ["C", 0.3333, 0.6667, 0.1706], ["C", 0.3333, 0.1667, 0.1706], ["C", 0.5, 0.5, 0.1706], ["C", 0.6667, 0.8333, 0.1706], ["C", 0.5, 1.0, 0.1706], ["C", 0.6667, 0.3333, 0.1706], ["C", 0.8333, 0.6667, 0.1706], ["C", 0.8333, 0.1667, 0.1706], ["Si", 1.0, 0.5, 0.2101], ["Si", 0.1667, 0.8333, 0.2101], ["Si", 0.0, 0.0, 0.2101], ["Si", 0.1667, 0.3333, 0.2101], ["Si", 0.3333, 0.6667, 0.2101], ["Si", 0.3333, 0.1667, 0.2101], ["Si", 0.5, 0.5, 0.2101], ["Si", 0.6667, 0.8333, 0.2101], ["Si", 0.5, 1.0, 0.2101], ["Si", 0.6667, 0.3333, 0.2101], ["Si", 0.8333, 0.6667, 0.2101], ["Si", 0.8333, 0.1667, 0.2101], ["C", 0.1667, 0.6667, 0.2232], ["C", 0.3333, 0.0, 0.2232], ["C", 0.1667, 0.1667, 0.2232], ["C", 0.3333, 0.5, 0.2232], ["C", 0.5, 0.8333, 0.2232], ["C", 0.5, 0.3333, 0.2232], ["C", 0.6667, 0.6667, 0.2232], ["C", 0.8333, 0.0, 0.2232], ["C", 0.6667, 0.1667, 0.2232], ["C", 0.8333, 0.5, 0.2232], ["C", 0.0, 0.8333, 0.2232], ["C", 0.0, 0.3333, 0.2232], ["H", 0.1667, 0.6667, 0.2456], ["H", 0.3333, 0.0, 0.2456], ["H", 0.1667, 0.1667, 0.2456], ["H", 0.3333, 0.5, 0.2456], ["H", 0.5, 0.8333, 0.2456], ["H", 0.5, 0.3333, 0.2456], ["H", 0.6667, 0.6667, 0.2456], ["H", 0.8333, 0.0, 0.2456], ["H", 0.6667, 0.1667, 0.2456], ["H", 0.8333, 0.5, 0.2456], ["H", 0.0, 0.8333, 0.2456], ["H", 0.0, 0.3333, 0.2456], ["Si", 0.9936, 0.4908, 0.6401], ["O", 0.9826, 0.6636, 0.9216], ["Si", 0.5726, 0.6414, 0.9002], ["O", 0.3633, 0.4132, 0.8609], ["Sc", 0.973, 0.741, 0.6357], ["O", 0.5789, 0.8827, 0.8316], ["O", 0.1783, 0.1727, 0.6521], ["Sc", 0.3225, 0.7401, 0.7459], ["O", 0.4661, 0.0064, 0.9677], ["O", 0.3985, 0.6519, 0.7116], ["O", 0.8938, 0.0103, 0.6716], ["O", 0.335, 0.217, 0.7406], ["Si", 0.3446, 0.6753, 0.9327], ["Si", 0.5578, 0.9819, 0.9059], ["Si", 0.4544, 0.7375, 0.6822], ["Si", 0.3782, 0.1356, 0.8439], ["Si", 0.8197, 0.9915, 0.7783], ["O", 0.5566, 0.17, 0.7562], ["Sc", 0.6146, 0.7308, 0.7296], ["O", 0.334, 0.2834, 0.9091], ["O", 0.863, 0.5245, 0.6485], ["O", 0.1082, 0.1885, 0.854], ["O", 0.0134, 0.5292, 0.9665], ["O", 0.1409, 0.9068, 0.6568], ["O", 0.6639, 0.8179, 0.9673], ["O", 0.5925, 0.1557, 0.7032], ["O", 0.1243, 0.6542, 0.6468], ["O", 0.4445, 0.8484, 0.9262], ["O", 0.9321, 0.1152, 0.7563], ["O", 0.0235, 0.0189, 0.6063], ["O", 0.8281, 0.6925, 0.9667], ["O", 0.0483, 0.0214, 0.9024], ["Si", 0.7928, 0.8465, 0.6804], ["O", 0.2431, 0.4136, 0.8132], ["Si", 0.5126, 0.0563, 0.7312], ["O", 0.7891, 0.7219, 0.6594], ["O", 0.178, 0.5866, 0.9219], ["O", 0.7704, 0.4983, 0.7703], ["Si", 0.5152, 0.7516, 0.6252], ["O", 0.6831, 0.3241, 0.9643], ["Sc", 0.6621, 0.4822, 0.63], ["O", 0.9929, 0.4804, 0.606], ["O", 0.5126, 0.4989, 0.6067], ["Sc", 0.0221, 0.8548, 0.9308], ["O", 0.9961, 0.3585, 0.6546], ["O", 0.8123, 0.7818, 0.7099], ["O", 0.4548, 0.0731, 0.8249], ["O", 0.3357, 0.9774, 0.7241], ["O", 0.1619, 0.3062, 0.6061], ["O", 0.9608, 0.9017, 0.8524], ["Si", 0.0887, 0.0396, 0.8692], ["Si", 0.2191, 0.0636, 0.6707], ["O", 0.5441, 0.5322, 0.9658], ["Si", 0.9321, 0.8564, 0.8202], ["O", 0.2488, 0.9903, 0.9255], ["O", 0.6485, 0.1766, 0.6502], ["O", 0.6625, 0.3391, 0.605], ["Sc", 0.514, 0.9657, 0.8022], ["Si", 0.5779, 0.8765, 0.8644], ["O", 0.8142, 0.1725, 0.9641], ["O", 0.1227, 0.9409, 0.7544], ["O", 0.579, 0.915, 0.6384], ["O", 0.7057, 0.0388, 0.7861], ["Si", 0.0142, 0.5405, 0.9325], ["Sc", 0.688, 0.6233, 0.785], ["O", 0.9198, 0.9801, 0.8025], ["O", 0.4617, 0.6521, 0.6532], ["O", 0.389, 0.1162, 0.6662], ["Si", 0.2528, 0.3099, 0.8372], ["O", 0.6261, 0.1357, 0.9223], ["Si", 0.9087, 0.5112, 0.7526], ["O", 0.9471, 0.3825, 0.7574], ["Sc", 0.7523, 0.5652, 0.6985], ["Sc", 0.0192, 0.2208, 0.6776], ["O", 0.0223, 0.9968, 0.9633], ["Si", 0.4404, 0.3558, 0.8833], ["Si", 0.2369, 0.0523, 0.7318], ["O", 0.3103, 0.1648, 0.6053], ["O", 0.1753, 0.3139, 0.9641], ["Si", 0.6796, 0.6854, 0.9545], ["O", 0.6931, 0.9748, 0.8904], ["O", 0.1632, 0.0617, 0.7018], ["O", 0.8264, 0.6581, 0.6048], ["O", 0.4633, 0.9293, 0.8766], ["O", 0.037, 0.2895, 0.7142], ["O", 0.7839, 0.7031, 0.8181], ["O", 0.3366, 0.6652, 0.9663], ["Si", 0.3146, 0.4648, 0.7822], ["O", 0.5616, 0.72, 0.8727], ["O", 0.3644, 0.7041, 0.6073], ["Si", 0.1361, 0.8292, 0.7765], ["O", 0.6058, 0.5344, 0.7286], ["O", 0.6069, 0.3813, 0.6724], ["O", 0.884, 0.3759, 0.9245], ["O", 0.3274, 0.1474, 0.9675], ["O", 0.7298, 0.8175, 0.7654], ["O", 0.1547, 0.8294, 0.6059], ["Si", 0.1685, 0.1664, 0.6175], ["Si", 0.5621, 0.2117, 0.6741], ["O", 0.3701, 0.6321, 0.7722], ["O", 0.1805, 0.8488, 0.9685], ["O", 0.2329, 0.0289, 0.8619], ["O", 0.6316, 0.8275, 0.689], ["O", 0.3751, 0.8266, 0.6755], ["O", 0.3236, 0.2215, 0.8226], ["O", 0.785, 0.1359, 0.6065], ["O", 0.8763, 0.5209, 0.7198], ["O", 0.488, 0.2533, 0.8668], ["O", 0.5236, 0.9114, 0.7375], ["Sc", 0.189, 0.179, 0.9361], ["O", 0.1851, 0.3629, 0.7609], ["Si", 0.3194, 0.9965, 0.955], ["Si", 0.7522, 0.252, 0.9431], ["Si", 0.6382, 0.075, 0.6248], ["O", 0.3016, 0.8594, 0.7786], ["O", 0.0618, 0.667, 0.7605], ["O", 0.4316, 0.6014, 0.9196], ["Si", 0.0222, 0.2859, 0.7478], ["Sc", 0.2898, 0.8459, 0.6405], ["O", 0.7117, 0.7242, 0.9218], ["Sc", 0.5281, 0.343, 0.7541], ["O", 0.648, 0.7914, 0.6042], ["O", 0.4946, 0.025, 0.6046], ["O", 0.0584, 0.8318, 0.8049], ["O", 0.5848, 0.5012, 0.8928], ["O", 0.4688, 0.4594, 0.7809]]}, "definitions": "The barrier for holes is the channel's valence edge less the insulator's, and that for electrons is the insulator's conduction edge less the channel's. By our own rule, the glass's valence edge passes over one filled level for every 20 anions, which in oxides usually puts it 0.2 to 0.7 eV under the highest, and with nitrogen can put it further. Its conduction edge passes over up to as many empty levels that are spread over fewer than ten atoms.", "run_times": ["r²SCAN and HSE06 on the channel's crystal (8 atoms): 8 s on 16 vCPUs (Intel Xeon).", "melt, quench and vibrations of the glass with PET-MAD, 6 runs (114 atoms): 978 to 2,525 s each on 4 vCPUs (AMD EPYC, Intel Xeon).", "r²SCAN relaxation of the glass in the DFT code, 6 runs (114 atoms): 125 to 663 s each on 16 vCPUs (AMD EPYC, Intel Xeon).", "levels of the glass in the DFT code, once with HSE06 and twice with dielectric-dependent PBE0, 6 runs (114 atoms): 268 to 544 s each on 16 vCPUs (AMD EPYC, Intel Xeon).", "melt and quench of the insulator on the channel with PET-MAD, 10 runs (294 atoms): 718 to 2,287 s each on 16 vCPUs (AMD EPYC, Intel Xeon).", "r²SCAN relaxation of the stack in the DFT code, 10 runs (390 atoms): 190 to 456 s each on 16 vCPUs (AMD EPYC, Intel Xeon)."]}